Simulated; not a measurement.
{"formula": "Zn2(BO3)(OH)", "space_group": "P2_1", "property": "Bader charges", "method": {"name": "r²SCAN, with Bader's analysis of the density", "program": "our DFT code", "known_error": "In our tests on over 100 crystals, our DFT code's and VASP's mean charges of an element differed by 0.01 e in the median, and by about 0.3 e at most, in perchlorates, where our DFT code's match a calculation with all the electrons."}, "notes": ["Sites are numbered by element in the order of the structure's list, and are given only where an element's atoms differ by 0.05 e or more.", "A Bader charge is not an oxidation state: in a salt it's usually smaller, and in an alloy it also counts how the atoms share the space.", "Our own script averages the atoms' charges, and gives any maximum of the density on a bond between two like atoms of a non-metal or metalloid to those atoms.", "The remaining notes are on the crystal's structure and ground state.", "The gap in r²SCAN is typically 20 to 30% too narrow, by our tests."], "structure": {"cell": {"a": 5.668, "b": 4.922, "c": 6.808, "beta": 98.31}, "sites": [["Zn", "2a", 0.0572, 0, 0.1454], ["Zn", "2a", 0.4273, 0.5171, 0.6277], ["H", "2a", 0.0208, 0.6783, 0.5345], ["B", "2a", 0.3268, 0.5021, 0.2078], ["O", "2a", 0.0822, 0.5174, 0.6089], ["O", "2a", 0.1553, 0.6375, 0.0816], ["O", "2a", 0.3456, 0.2243, 0.1922], ["O", "2a", 0.4719, 0.6376, 0.3549]], "relaxed_in": "r²SCAN", "starting_structure": "a calculated one from the Open Quantum Materials Database"}, "values": {"mean_charges_e": {"Zn": 1.36, "H": 0.61, "B": 2.42, "O": -1.44}, "charges_of_unlike_sites_e": {"O1": -1.27, "O2": -1.49, "O3": -1.48, "O4": -1.51}, "mean_basin_volumes_Å3": {"Zn": 11.1, "H": 2.1, "B": 1.7, "O": 16.6}}, "ground_state": {"method": "r²SCAN", "program": "our DFT code", "energy_above_hull_meV_per_atom": 9, "magnetic_order": "none"}, "run_times": {"this_property": ["Our DFT code, r²SCAN single point with Bader charges (16 atoms, 200 k-points): 13 s on 16 vCPUs (AMD EPYC)."]}}